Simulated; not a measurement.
{"formula": "Bi2O3", "space_group": "P2_1/c", "property": "relaxed structure and ground state", "method": {"name": "vdW-DF-cx", "program": "VASP 6.6.1", "in_general": "The crystal is relaxed with density functional theory in VASP, a plane-wave PAW code, using vdW-DF-cx, a nonlocal van der Waals functional, with spin. DFT starts from a learned potential's guess (PET-MAD or PET-OMat) where that lies near the starting structure, and from the starting structure too where the guess goes far. A few collinear magnetic orders are tried wherever a moment survives, and the relaxation keeps the starting symmetry unless such an order lowers it. All this is at 0 K, for perfectly ordered crystals, without zero-point energy, spin–orbit coupling or a Hubbard U. VASP gives the energies, forces and stresses, and our own optimiser moves the atoms and the cell, with the stress corrected for the finite cutoff.", "caveats": ["Spin–orbit coupling, which is left out, may narrow this gap. In our tests on 266 insulators with bismuth, pooled over methods from PBE and r²SCAN to hybrids and G₀W₀, it took 0.45 eV off the gap in the median, and up to 1.7."]}, "structure": {"cell": {"a": 5.873, "b": 8.06, "c": 7.428, "beta": 112.33}, "sites": [["Bi", "4e", 0.0217, 0.1889, 0.3678], ["Bi", "4e", 0.4603, 0.5451, 0.7244], ["O", "4e", 0.2291, 0.5338, 0.9856], ["O", "4e", 0.2636, 0.551, 0.3763], ["O", "4e", 0.277, 0.2047, 0.2069]], "relaxed_in": "vdW-DF-cx", "starting_structure": "a measured one from the Crystallography Open Database", "before_relaxation": {"space_group": "P2_1/c", "cell": {"a": 5.844, "b": 8.157, "c": 7.503, "beta": 112.97}, "sites": [["Bi", "4e", 0.0227, 0.1837, 0.3615], ["Bi", "4e", 0.4599, 0.5426, 0.7238], ["O", "4e", 0.232, 0.5283, 0.9894], ["O", "4e", 0.2649, 0.5477, 0.3728], ["O", "4e", 0.2771, 0.1957, 0.2074]]}}, "values": {"volume_Å3_per_atom": 16.26, "density_g_per_cm3": 9.52, "formation_energy_eV_per_atom": -1.288, "band_gap_eV": 2.16, "least_direct_gap_eV": 2.42, "magnetic_order": "none"}, "measured": ["Measured at an unlisted temperature: a = 5.844 Å, b = 8.157 Å, c = 7.503 Å and β = 112.97° (Ivanov et al., Powder Diffraction 16, 227, 2001; COD 1526458). The relaxed volume is 1.2% smaller. In the measured cell, the relaxed fractional coordinates put every atom within 0.08 Å of its measured place."], "notes_on_the_results": {"notes": ["Relaxed Bi₂O₃: space group P2_1/c, 20 atoms in the primitive cell, 16.26 Å³ per atom, 9.52 g/cm³", "Neighbours: Bi1 has 5 O at 2.16 to 2.54 Å and 1 Bi at 3.41 Å. Bi2 has 6 O at 2.17 to 2.76 Å and 1 Bi at 3.41 Å. O1 has 4 Bi at 2.16 to 2.76 Å. O2 has 3 Bi (1 at 2.17, 1 at 2.24 and 1 at 2.40 Å). O3 has 4 Bi at 2.25 to 2.54 Å.", "Formation energy: −1.288 eV per atom, from rhombohedral Bi (space group R-3m) and O₂ molecules.", "Magnetism: no moments survive from a start with parallel spins.", "Band gap (vdW-DF-cx): 2.16 eV, indirect, from a point near k = (0.15, 0, −0.51) to Γ. The least direct gap is 2.42 eV, at a point near k = (0.29, 0, 0.29). Spin–orbit coupling, which is left out, may narrow this gap. In our tests on 266 insulators with bismuth, pooled over methods from PBE and r²SCAN to hybrids and G₀W₀, it took 0.45 eV off the gap in the median, and up to 1.7. Here k is in the reciprocal axes of the conventional cell."]}, "run_times": {"this_calculation": ["VASP, vdW-DF-cx single point, 2 runs (20 atoms): 1.9 min (72 k-points) and 3.0 min (20 k-points, spin-polarised, light settings) on 32 vCPUs (AMD EPYC).", "The learned potential PET-OMat, finite-difference Hessian to precondition DFT's relaxation (20 atoms): 9 s on 4 vCPUs (Intel Xeon).", "VASP, vdW-DF-cx relaxation (20 atoms, 20 k-points, 4 steps): 4.5 min on 32 vCPUs (Intel Xeon).", "VASP, vdW-DF-cx single point with band energies (20 atoms, 36 k-points, bands at 115 k-points): 7.0 min on 32 vCPUs (AMD EPYC).", "Together these used 8.7 vCPU-hours."]}}